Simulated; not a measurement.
{"formula": "Li2CrO2", "space_group": "Immm", "property": "effective masses", "method": {"name": "r²SCAN+U without spin–orbit coupling or phonons, as the bare bands' conductivity masses, averaged over each edge's carriers at 300 K", "program": "The DFT code and BoltzTraP2 26.3.1"}, "notes": ["A carrier's mass is the harmonic mean over directions.", "The distance to the next band is the least at one k-point, among the states within 0.1 eV of the edge.", "The moments are held in their order, which a real crystal may have lost at 300 K. Another order, even of nearly the same energy, can halve or double a heavy mass.", "These masses can depend strongly on the U, and with the same U two codes differed by a quarter in one of our tests. Real carriers in such a crystal may hop as small polarons, which are left out.", "The remaining notes are on the crystal's structure and ground state.", "In our tests on oxides, the gap in r²SCAN with a U missed measured ones by 0.5 eV on average, and was about as often too wide as too narrow.", "r²SCAN+U can choose the wrong magnetic order, or give one to a crystal that really has none."], "caution": "Some of these results are doubtful; see the notes after them.", "structure": {"cell": {"a": 2.895, "b": 3.617, "c": 9.594}, "sites": [["Li", "4i", 0, 0, 0.2844], ["Cr", "2a", 0, 0, 0], ["O", "4j", 0.5, 0, 0.1449]], "relaxed_in": "r²SCAN+U (U = 1 eV on Cr)", "starting_structure": "a calculated one from the Materials Project"}, "values": {"electron_mass_mₑ": 1.4, "electron_masses_by_direction_mₑ": {"along b": 0.49, "along a": 10, "along c": 18}, "electron_density_of_states_mass_mₑ": 6.6, "effective_density_of_conduction_states_at_300_K_per_cm3": 4.2e+20, "distance_to_the_next_conduction_band_of_its_spin_eV": 1.2, "hole_mass_mₑ": 3.9, "hole_masses_by_direction_mₑ": {"along a": 1.8, "along c": 5.4, "along b": 31}, "hole_density_of_states_mass_mₑ": 5.4, "effective_density_of_valence_states_at_300_K_per_cm3": 3.1e+20, "distance_to_the_next_valence_band_of_its_spin_eV": 0.11}, "ground_state": {"method": "r²SCAN+U", "program": "dft", "energy_above_hull_meV_per_atom": 57, "magnetic_order": "antiferromagnetic"}, "notes_on_the_results": {"notes": ["The magnetic cell is twice as large as the crystal's primitive cell. That folds the bands, so the next band can be the same one, brought from another wavevector.", "The remaining notes are on the crystal's structure and ground state.", "The crystal's relaxation began in space group C2/m with 10 atoms in the primitive cell, and ended within 0.03 Å of the higher symmetry of space group Immm.", "Learned potentials relaxed some other structures of this formula and put them higher, and DFT didn't calculate them, so one may still be lower.", "The lowest calculated mixture of competing phases rests on the fitted energy of Cr, with which that metal's compounds are usually off by 0.1 eV for each of its atoms, and seldom by over 0.3. Alloys and other metal-rich compounds of Cr are left out in r²SCAN+U, and one of them might lower the mixture."], "on_the_method": {"known_error": "We have no test on magnets or on bands as narrow as its holes', whose masses depend strongly on the functional and the U, and whose real carriers often hop as small polarons."}}, "run_times": {"this_property": ["r²SCAN+U single point with band energies, 6 runs (10 atoms, 360 k-points, spin-polarised): from 9 s (bands at 1 k-point) to 24 s (bands at 320 k-points) on 16 vCPUs (Intel Xeon), summing to 95 s.", "BoltzTraP2, band interpolation and Boltzmann transport (10 atoms, 8 bands, 672 irreducible k-points): 16 s on 4 vCPUs (AMD EPYC).", "Together these used 26 vCPU-minutes."]}}